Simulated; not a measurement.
{"formula": "Fr2AgAmI6", "space_group": "Fm-3m", "property": "electric field gradients and quadrupole couplings", "method": {"name": "r²SCAN+rVV10", "program": "dft", "known_error": "In our tests on 74 crystals, none a known magnet or with a U, 83 quadrupole couplings lay typically 10% from the measured ones, but small ones can be far off, and in four salts with nearly degenerate d orbitals Fe's Mössbauer splittings were mostly 1.6 to 3 times too large."}, "notes": ["The gradients are for atoms at rest. Vzz is the tensor's principal value of largest size. A coupling is the size of eQVzz/h, for the isotope's tabulated quadrupole moment Q (Stone, IAEA, INDC(NDS)-0833, 2021).", "Spin–orbit coupling is left out, which can move the gradients at and beside Am and I. In our tests it moved some heavy elements' by next to nothing, and Bi's in Bi₂Se₃ by over half.", "The gradients are those of the magnetic state, whose order, uneven filling of the orbitals or slight distortion can give a site a gradient or an asymmetry that the structure's symmetry forbids. Where it makes a site's atoms differ, the largest is given. An NQR line leaves out the hyperfine field of that order, which would split it.", "The remaining notes are on the crystal's structure and ground state.", "Nearly all the compounds of Am and Fr from which the hull is built are copies of like elements' compounds, so a missing competing phase is likelier than usual.", "A partly filled 5f shell has several states in r²SCAN, and a calculation can end in one that is up to 0.1 eV per atom above the lowest, with another gap and another ranking of the magnetic orders. In our tests, r²SCAN's volumes for metals with moments on americium ran from 4 to 15% too large. In our tests against measurement, r²SCAN bound trivalent americium too weakly, by about 0.8 eV for each Am atom, and tetravalent by 0.4. So it can make americium divalent where it really isn't.", "The ground state's moments on americium are the spins alone, without the orbital moments that spin–orbit coupling brings. In trivalent americium, the usual kind, the orbital moment cancels the spin, so americium may really have no moment.", "DFT can miss strong correlation in the 5f bands of americium, so the real states at the Fermi level may be quite different.", "Without a U, r²SCAN+rVV10 can turn an insulating oxide or halide with moments into a metal.", "r²SCAN+rVV10 can give a metal moments that are too large, or that the real one lacks, and can choose the wrong order."], "caution": "The crystal's structure or ground state is in some doubt; see the notes after the results.", "structure": {"cell": {"a": 12.071}, "sites": [["Fr", "8c", 0.25, 0.25, 0.25], ["Ag", "4a", 0, 0, 0], ["Am", "4b", 0.5, 0.5, 0.5], ["I", "24e", 0.2457, 0, 0]], "relaxed_in": "r²SCAN+rVV10", "starting_structure": "a guess, made by putting other elements into another crystal's structure, with its cell estimated from like compounds, by learned potentials and a fit to DFT's volumes"}, "values": {"sites": {"Fr": {"Vzz_1e21_V_per_m2": 0.0}, "Ag": {"Vzz_1e21_V_per_m2": 0.0}, "Am": {"Vzz_1e21_V_per_m2": 0.0}, "I": {"Vzz_1e21_V_per_m2": 22.8, "asymmetry": 0.0, "Vzz_axis": "along ⟨100⟩ (along its bonds to Ag and Am)", "isotope": "127I", "quadrupole_coupling_size_MHz": 379, "highest_NQR_line_MHz": 114}}}, "ground_state": {"method": "r²SCAN+rVV10", "program": "dft", "energy_above_hull_meV_per_atom": 6, "magnetic_order": "ferromagnetic", "kind_of_order_is_decided_in_this_method": false}, "notes_on_the_results": {"notes": ["Among the atoms of I, Vzz lies along 3 different directions.", "By Löwdin's projections, I's p orbital along the axis of Vzz holds 1.69 electrons, and the two across it 1.86 each on average. These counts move charge from anions to cations, so they compare only between sites with like neighbours, and to about 0.03 electron. In our tests an imbalance of under 0.2 electron followed the gradient poorly.", "The remaining notes are on the crystal's structure and ground state.", "The magnetic order is undecided, since the lowest states are too close to rank with confidence."]}, "run_times": {"this_property": ["r²SCAN+rVV10 single point with electric field gradients, 2 runs (10 atoms, spin-polarised): 57 s (432 k-points) and 93 s (1,024 k-points) on 16 vCPUs (Intel Xeon).", "r²SCAN+rVV10 single point (10 atoms, 6×6×6 k-mesh, spin-polarised): 95 s on 16 vCPUs (Intel Xeon).", "Together these used 65 vCPU-minutes."]}}